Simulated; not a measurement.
{"formula": "FrAmTe4", "space_group": "P4/nbm", "property": "magnetic ground state among collinear orders", "method": {"name": "r²SCAN+rVV10", "program": "dft", "known_error": "On compounds of Ce, Yb and the actinides in our tests, it told rightly whether a magnet has a net moment or is an antiferromagnet in 29 of 41, and gave moments to 30 of 43 that have no magnetic order."}, "notes": ["The moments are spins alone, and a site's is that within a sphere whose radius is about 0.4 of its atom's shortest bond.", "The values with spin–orbit coupling rest on a further run, with no atom moved and the spins started along c. All the others leave it out.", "Nearly all the compounds of Am and Fr from which the hull is built are copies of like elements' compounds, so a missing competing phase is likelier than usual.", "A partly filled 5f shell has several states in r²SCAN, and a calculation can end in one that is up to 0.1 eV per atom above the lowest, with another gap and another ranking of the magnetic orders. In our tests, r²SCAN's volumes for metals with moments on americium ran from 4 to 15% too large. In our tests against measurement, r²SCAN bound trivalent americium too weakly, by about 0.8 eV for each Am atom, and tetravalent by 0.4. So it can make americium divalent where it really isn't.", "The moments on americium are the spins alone, without the orbital moment. In trivalent americium, the usual kind, the orbital moment cancels the spin, so americium may really have no moment.", "DFT can miss strong correlation in the 5f bands of americium, so the real states at the Fermi level may be quite different.", "r²SCAN+rVV10 can give a metal moments that are too large, or that the real one lacks, and can choose the wrong order."], "caution": "Some of these results are doubtful; see the notes after them.", "values": {"magnetic_order": "antiferromagnetic", "kind_of_order_is_decided_in_this_method": false, "net_moment_μB_per_formula_unit": 0.0, "site_moments_μB": {"Am": [6.36, -6.36], "Te": [0.06, -0.06, 0.0]}, "with_spin_orbit": {"sizes_of_spin_moments_μB": {"Am": 6.14}}, "without_it_on_the_same_k_points": {"sizes_of_spin_moments_μB": {"Am": 6.36}}, "list_of_orders": [{"order": "the ground state's order (spins opposed in half of the Am–Am pairs at 4.84 Å, all at 6.84 Å and none at 9.88 Å)", "energy_meV_per_magnetic_atom": -1.7}, {"order": "spins opposed in half of the Am–Am pairs at 4.84 Å, all at 6.84 Å and all at 9.88 Å", "energy_meV_per_magnetic_atom": -1.7}, {"order": "parallel spins", "energy_meV_per_magnetic_atom": 0}, {"order": "spins opposed in none of the Am–Am pairs at 4.84 Å, none at 6.84 Å and all at 9.88 Å", "energy_meV_per_magnetic_atom": 0.0}, {"order": "spins opposed in all of the Am–Am pairs at 4.84 Å, none at 6.84 Å and none at 9.88 Å", "energy_meV_per_magnetic_atom": 16.1}]}, "structure": {"origin_choice": 2, "cell": {"a": 6.851, "c": 9.852}, "sites": [["Fr", "2a", 0.25, 0.25, 0], ["Am", "2b", 0.25, 0.25, 0.5], ["Te", "8m", 0.106, 0.894, 0.3028]], "relaxed_in": "r²SCAN+rVV10", "starting_structure": "a guess, made by putting other elements into another crystal's structure, with its cell estimated from like compounds, by learned potentials and a fit to DFT's volumes"}, "ground_state": {"method": "r²SCAN+rVV10", "program": "dft", "energy_above_hull_meV_per_atom": 10}, "notes_on_the_results": {"notes": ["By their coarse meshes of k-points, the list's energies can be several meV off.", "The magnetic order is undecided, since the lowest states are too close to rank with confidence. One of them has a net moment of 6.3 μB per formula unit, and the values are for another. Spins are opposed in half of the Am–Am pairs at 4.84 Å and in all at 6.85 Å. The spins form alternating (110) layers, 4.8 Å apart.", "This is the lowest state found from ten collinear starts. The list's distances and energies, per Am, are from rougher runs with fewer k-points, on the structure relaxed from parallel spins. With the two compared states relaxed and with the full k-points, this state lies 2.0 meV per Am below parallel spins. The list leaves out further states, from +10.0 up.", "In its magnetic order, a distortion strains the crystal by up to 0.3%, which is averaged out in the structure that is given.", "Spin–orbit coupling takes the ground state's density of states at the Fermi level from 0.49 to 0.88 per eV per atom. So large a change may come from a sharp peak, and is then unreliable."]}}